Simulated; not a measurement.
{"material": "amorphous Ca₀.₆Ga₀.₄O₁.₂ on monolayer MoS₂", "family": "amorphous insulators on monolayer channels", "design": {"channel": "MoS2", "host": "Ca", "guest": "Ga", "share": 0.4, "nitrogen": 0}, "what": "one periodic stack of amorphous Ca₀.₆Ga₀.₄O₁.₂ and monolayer MoS₂, with two interfaces", "formula": "Ca36Ga24Mo12H8O76S24", "method": "A stack is periodic, with one perfect trigonal prismatic sheet of 12 formula units between the two faces of a film of the insulator. The film was melted and quenched alone by the learned potential PET-MAD, with every mass set to 25 u, and four hydrogens on each face, which extra anions balance (two H₂O in an oxide). Restraints kept it within 21 Å, the anions apart, and each hydrogen on an anion near its face. That potential, with D3's dispersion, laid the sheet on the film and set the stack's height. Then r²SCAN+rVV10 relaxed its atoms for up to about eight steps at Γ, and r²SCAN at one other k-point lined up the sheet and the film's middle by the potentials at their atoms. The insulator's edges are medians over 6 cells of the glass alone, which PET-MAD quenched and r²SCAN relaxed. They are from PBE0 with 1/ε∞ of exact exchange, in one snapshot of PET-MAD's zero-point and 300 K vibrations. The sheet is cut from the 2H crystal, as r²SCAN+rVV10 relaxes that. Its edges are the free sheet's in HSE06, each moved as spin–orbit coupling moves r²SCAN's. The code is our DFT code, but for the crystal, the spin–orbit shifts and the glass's ε∞, which are VASP's.", "check_against_measurements": {"summary": "This method failed its check, against 20 barriers for holes by photoemission on MoS₂ and WS₂ of one or more layers. A change of insulator was 1.31 eV off (root mean square), where 0.5 was allowed and predicting no change gives 1.28. The values were 1.0 eV off, and the worst, one each of TiO₂ and ZnO, 2.5 eV. Three changes of channel on silica were 0.95 eV off, against 0.57. Six conduction edges by internal photoemission were from 0.4 eV too low to 1.4 eV too high. These figures are from before hydrogen was tethered to the anions in the melt. The channel's gap, which the barrier for electrons subtracts, is unchecked, as are the density, the permittivity and the bonds.", "properties": {}}, "caveats": ["The barriers rest on the dipoles of the film's faces, which the potential and the assumed amount of hydrogen set, and the standard errors leave that out. The potential feels no long-range field, and nothing keeps a film unpolarised. So a stack's barriers are for the film's middle, between faces whose own can differ by 2 eV. An insulator that is grown on a sheet may meet it quite differently, and its screening of the sheet's gap isn't included.", "A stack has a gap if r²SCAN gives it over 0.3 eV at its one k-point. The others are averaged in, and the mean is unsound if they are the majority.", "By our own rule, a cell is partly crystallised if its cations' strongest Bragg peak is over half a perfect crystal's. Glassy ones have 0.15 to 0.4 of it, and some lie between.", "The hybrid's gaps of these glasses can miss those of real films by about 2 eV either way. Silica's is 9.9 eV against a measured 8.9 (Afanas'ev and Stesmans, 2000).", "The quick quench leaves defects in some films, such as molecules of water, or silicon with under four anions."], "this_stack": {"electron_barrier_ev": 1.99, "hole_barrier_ev": 1.342, "r2scan_gap_at_one_k_point_ev": 0.869}, "mean_of_all_stacks": {"electron_barrier_ev": 2.631, "hole_barrier_ev": 0.701, "percent_with_a_gap": 100.0}, "partly_crystallised": false, "strongest_bragg_peak_of_the_cations": 0.19, "closest_pair_across_without_hydrogen": {"atoms": "S–O", "angstrom": 2.71}, "hydrogens_on_no_anion": 0, "oxygens_with_two_or_more_hydrogens": 0, "quench_ps": 15.9, "structure_from_learned_potential": {"lattice_angstrom": [[11.0, 0.0, 0.0], [-5.5, 9.526, 0.0], [0.0, 0.0, 27.07]], "sites_fractional": [["Mo", 0.1709, 0.672, 0.0539], ["S", 0.8398, 0.3401, 0.9946], ["S", 0.836, 0.338, 0.1094], ["Mo", 0.3382, 0.0059, 0.0528], ["S", 0.0059, 0.6729, 0.9959], ["S", 0.0025, 0.6723, 0.1105], ["Mo", 0.174, 0.1729, 0.0521], ["S", 0.8382, 0.8377, 0.9951], ["S", 0.8375, 0.8402, 0.11], ["Mo", 0.3379, 0.5044, 0.0538], ["S", 0.0067, 0.1732, 0.9944], ["S", 0.0059, 0.1699, 0.1084], ["Mo", 0.5043, 0.8381, 0.0533], ["S", 0.1726, 0.5074, 0.9965], ["S", 0.1704, 0.5049, 0.1111], ["Mo", 0.5047, 0.3399, 0.0516], ["S", 0.1719, 0.0054, 0.9952], ["S", 0.1727, 0.0067, 0.1105], ["Mo", 0.6717, 0.6709, 0.0532], ["S", 0.3378, 0.3402, 0.9948], ["S", 0.3394, 0.3382, 0.1101], ["Mo", 0.8383, 0.0051, 0.0518], ["S", 0.5041, 0.669, 0.9966], ["S", 0.5058, 0.6722, 0.111], ["Mo", 0.6714, 0.1726, 0.0513], ["S", 0.3351, 0.8375, 0.9966], ["S", 0.3385, 0.8394, 0.1108], ["Mo", 0.8369, 0.5054, 0.0525], ["S", 0.5037, 0.1717, 0.994], ["S", 0.5068, 0.1757, 0.1084], ["Mo", 0.0051, 0.8398, 0.053], ["S", 0.6723, 0.5064, 0.9947], ["S", 0.6701, 0.5037, 0.1098], ["Mo", 0.0052, 0.3389, 0.0526], ["S", 0.6712, 0.0048, 0.9949], ["S", 0.6727, 0.0081, 0.1092], ["Ga", 0.7532, 0.5752, 0.7773], ["O", 0.0222, 0.8831, 0.5554], ["O", 0.1592, 0.1849, 0.6942], ["O", 0.6084, 0.5879, 0.458], ["O", 0.5456, 0.5926, 0.5646], ["O", 0.2765, 0.3024, 0.2693], ["O", 0.2513, 0.831, 0.7494], ["Ga", 0.0208, 0.2583, 0.6004], ["O", 0.3375, 0.0271, 0.5287], ["O", 0.9515, 0.0673, 0.5978], ["Ga", 0.3997, 0.9454, 0.6955], ["O", 0.9378, 0.6463, 0.7901], ["O", 0.2807, 0.3294, 0.3887], ["Ca", 0.6387, 0.5308, 0.633], ["O", 0.8466, 0.8324, 0.3832], ["O", 0.4218, 0.1707, 0.305], ["O", 0.8121, 0.9816, 0.7256], ["O", 0.5455, 0.4534, 0.33], ["Ga", 0.2344, 0.9288, 0.4061], ["O", 0.916, 0.6403, 0.3287], ["O", 0.4653, 0.8163, 0.7083], ["Ca", 0.5666, 0.1268, 0.3481], ["O", 0.4513, 0.3004, 0.6922], ["O", 0.2559, 0.4658, 0.8779], ["Ca", 0.1206, 0.8463, 0.821], ["Ca", 0.7383, 0.0438, 0.6461], ["Ca", 0.1436, 0.3029, 0.4478], ["O", 0.7153, 0.6536, 0.1975], ["Ga", 0.3177, 0.314, 0.6498], ["Ca", 0.1758, 0.2651, 0.8323], ["Ca", 0.7458, 0.4296, 0.3042], ["O", 0.5553, 0.0916, 0.6614], ["Ca", 0.4768, 0.6346, 0.8525], ["Ca", 0.521, 0.2215, 0.8271], ["Ga", 0.1589, 0.8733, 0.5195], ["O", 0.8335, 0.0056, 0.4986], ["Ca", 0.0701, 0.4976, 0.2298], ["Ca", 0.6498, 0.016, 0.7713], ["O", 0.138, 0.9165, 0.3506], ["O", 0.9549, 0.2535, 0.2135], ["Ga", 0.5884, 0.4949, 0.5182], ["Ca", 0.1138, 0.9989, 0.6299], ["O", 0.6665, 0.0524, 0.5695], ["O", 0.144, 0.1573, 0.5086], ["O", 0.4868, 0.7881, 0.4898], ["Ca", 0.4219, 0.8028, 0.2352], ["Ca", 0.2864, 0.9696, 0.2651], ["O", 0.3493, 0.0029, 0.8542], ["O", 0.7057, 0.3587, 0.3919], ["Ga", 0.4718, 0.6985, 0.6589], ["O", 0.2842, 0.517, 0.4748], ["Ga", 0.9073, 0.4258, 0.6631], ["O", 0.8699, 0.4899, 0.2243], ["O", 0.2427, 0.8772, 0.6506], ["O", 0.7568, 0.2263, 0.3009], ["Ca", 0.9588, 0.2804, 0.334], ["Ca", 0.9082, 0.4069, 0.7914], ["Ca", 0.0417, 0.7134, 0.7083], ["O", 0.0162, 0.2523, 0.7738], ["O", 0.3657, 0.2848, 0.801], ["O", 0.4864, 0.8323, 0.8102], ["Ca", 0.4721, 0.4741, 0.7508], ["O", 0.6005, 0.3949, 0.2292], ["O", 0.7233, 0.193, 0.8311], ["O", 0.4653, 0.6707, 0.3835], ["Ga", 0.6665, 0.7648, 0.2347], ["O", 0.9395, 0.5155, 0.4611], ["O", 0.6047, 0.9777, 0.3981], ["O", 0.6244, 0.5853, 0.816], ["O", 0.9904, 0.092, 0.3309], ["O", 0.423, 0.5147, 0.6708], ["Ga", 0.3924, 0.8687, 0.8617], ["O", 0.4888, 0.8151, 0.9035], ["O", 0.3391, 0.2084, 0.5998], ["Ca", 0.8823, 0.6602, 0.4098], ["O", 0.4426, 0.3277, 0.4962], ["O", 0.9236, 0.2684, 0.6547], ["O", 0.0069, 0.4928, 0.7202], ["Ga", 0.2046, 0.7265, 0.6091], ["O", 0.5011, 0.6671, 0.2717], ["Ca", 0.0648, 0.1388, 0.2435], ["Ca", 0.9397, 0.7231, 0.2384], ["O", 0.2842, 0.7862, 0.4016], ["Ga", 0.8013, 0.1512, 0.5221], ["O", 0.4138, 0.8863, 0.3115], ["Ga", 0.3125, 0.1835, 0.5307], ["O", 0.7096, 0.6301, 0.7157], ["Ga", 0.7903, 0.8152, 0.6961], ["Ca", 0.227, 0.1558, 0.3396], ["O", 0.3118, 0.5509, 0.7684], ["Ga", 0.4607, 0.3366, 0.2731], ["O", 0.1272, 0.4876, 0.3092], ["Ca", 0.7078, 0.1354, 0.2267], ["Ga", 0.0027, 0.0916, 0.7446], ["O", 0.723, 0.3755, 0.6564], ["O", 0.2158, 0.7017, 0.8467], ["O", 0.2031, 0.3722, 0.6155], ["O", 0.8062, 0.8093, 0.2812], ["O", 0.7045, 0.2144, 0.4863], ["O", 0.6651, 0.7973, 0.6438], ["O", 0.6892, 0.3776, 0.764], ["O", 0.3612, 0.7063, 0.6096], ["O", 0.1621, 0.7143, 0.5425], ["O", 0.3957, 0.0929, 0.4151], ["Ca", 0.3229, 0.5327, 0.5554], ["O", 0.6938, 0.4489, 0.5592], ["Ca", 0.5625, 0.1931, 0.5852], ["Ca", 0.1417, 0.6943, 0.3248], ["O", 0.0773, 0.9546, 0.2618], ["O", 0.9619, 0.312, 0.5451], ["Ca", 0.5011, 0.0048, 0.4677], ["O", 0.9702, 0.8636, 0.686], ["O", 0.4899, 0.0957, 0.7491], ["O", 0.6562, 0.9126, 0.2109], ["O", 0.9272, 0.2559, 0.4181], ["O", 0.0193, 0.5852, 0.625], ["Ga", 0.981, 0.0169, 0.5341], ["O", 0.0819, 0.0256, 0.7897], ["Ca", 0.4902, 0.3461, 0.4091], ["Ga", 0.4673, 0.64, 0.451], ["O", 0.174, 0.7313, 0.2419], ["O", 0.4666, 0.0257, 0.2107], ["Ca", 0.1762, 0.6416, 0.4624], ["Ca", 0.3317, 0.4878, 0.3228], ["Ca", 0.1456, 0.3997, 0.7105], ["Ga", 0.594, 0.2589, 0.706], ["O", 0.104, 0.829, 0.4558], ["Ca", 0.6349, 0.8292, 0.5488], ["Ca", 0.6498, 0.6809, 0.3381], ["Ga", 0.8193, 0.3371, 0.435], ["Ca", 0.8201, 0.0095, 0.4074], ["Ca", 0.9148, 0.5037, 0.5436], ["Ga", 0.3381, 0.7267, 0.7663], ["Ga", 0.4523, 0.8281, 0.369], ["Ga", 0.9598, 0.9037, 0.3244], ["Ca", 0.2867, 0.1191, 0.7463], ["H", 0.9622, 0.2482, 0.1782], ["H", 0.7703, 0.4459, 0.215], ["H", 0.6591, 0.5523, 0.2096], ["H", 0.454, 0.0789, 0.1852], ["H", 0.4735, 0.8193, 0.9383], ["H", 0.2409, 0.4621, 0.9131], ["H", 0.2116, 0.6184, 0.8612], ["H", 0.746, 0.1647, 0.8618]]}, "structure_after_r2scan": {"lattice_angstrom": [[11.0, 0.0, 0.0], [-5.5, 9.526, 0.0], [0.0, 0.0, 27.07]], "sites_fractional": [["Mo", 0.1677, 0.6738, 0.0556], ["S", 0.8356, 0.3413, 0.996], ["S", 0.8327, 0.3386, 0.1116], ["Mo", 0.3356, 0.0078, 0.0546], ["S", 0.0024, 0.6743, 0.9972], ["S", 0.9995, 0.6737, 0.1129], ["Mo", 0.1697, 0.1736, 0.0534], ["S", 0.8343, 0.8385, 0.9965], ["S", 0.8341, 0.8413, 0.1124], ["Mo", 0.3347, 0.5061, 0.0554], ["S", 0.0018, 0.1737, 0.9958], ["S", 0.002, 0.1704, 0.1099], ["Mo", 0.5019, 0.8407, 0.055], ["S", 0.1689, 0.5083, 0.9978], ["S", 0.1666, 0.5054, 0.1131], ["Mo", 0.5019, 0.3407, 0.053], ["S", 0.1684, 0.0058, 0.9965], ["S", 0.1692, 0.0081, 0.1122], ["Mo", 0.6692, 0.6727, 0.055], ["S", 0.3348, 0.3419, 0.9961], ["S", 0.336, 0.3386, 0.1122], ["Mo", 0.8335, 0.0057, 0.0533], ["S", 0.5016, 0.671, 0.9983], ["S", 0.5029, 0.6739, 0.1132], ["Mo", 0.6674, 0.1736, 0.0529], ["S", 0.3329, 0.8395, 0.9979], ["S", 0.3359, 0.8417, 0.1131], ["Mo", 0.8342, 0.5068, 0.0543], ["S", 0.5002, 0.1728, 0.9954], ["S", 0.5029, 0.1764, 0.1111], ["Mo", 0.0012, 0.8407, 0.0546], ["S", 0.6696, 0.5082, 0.996], ["S", 0.6667, 0.5041, 0.1118], ["Mo", 0.0009, 0.3397, 0.0541], ["S", 0.667, 0.006, 0.996], ["S", 0.6692, 0.0092, 0.1115], ["Ga", 0.7506, 0.5739, 0.7772], ["O", 0.0226, 0.884, 0.5553], ["O", 0.156, 0.1815, 0.6949], ["O", 0.6078, 0.5873, 0.4569], ["O", 0.5419, 0.5911, 0.5636], ["O", 0.2793, 0.3018, 0.2681], ["O", 0.2492, 0.8282, 0.7493], ["Ga", 0.0174, 0.2563, 0.6018], ["O", 0.3384, 0.0274, 0.5282], ["O", 0.9495, 0.0658, 0.5983], ["Ga", 0.4, 0.9455, 0.6946], ["O", 0.9346, 0.6439, 0.7908], ["O", 0.2891, 0.3338, 0.3871], ["Ca", 0.6405, 0.5337, 0.6315], ["O", 0.8481, 0.8307, 0.3825], ["O", 0.425, 0.1697, 0.3025], ["O", 0.8089, 0.9789, 0.7256], ["O", 0.5526, 0.4555, 0.3258], ["Ga", 0.2377, 0.93, 0.406], ["O", 0.9231, 0.6432, 0.3255], ["O", 0.4649, 0.8151, 0.7068], ["Ca", 0.5691, 0.1261, 0.3465], ["O", 0.4443, 0.2924, 0.6929], ["O", 0.2484, 0.4593, 0.8771], ["Ca", 0.1162, 0.8427, 0.8222], ["Ca", 0.7349, 0.0409, 0.6456], ["Ca", 0.1491, 0.3036, 0.446], ["O", 0.7182, 0.6496, 0.1975], ["Ga", 0.3158, 0.3121, 0.6502], ["Ca", 0.1702, 0.2575, 0.8315], ["Ca", 0.7503, 0.4293, 0.3034], ["O", 0.5545, 0.0913, 0.6605], ["Ca", 0.4678, 0.629, 0.8503], ["Ca", 0.5185, 0.2195, 0.8261], ["Ga", 0.1593, 0.8735, 0.5197], ["O", 0.8327, 0.005, 0.4986], ["Ca", 0.0753, 0.4992, 0.2296], ["Ca", 0.6507, 0.0165, 0.7722], ["O", 0.1393, 0.9166, 0.3509], ["O", 0.9651, 0.2576, 0.214], ["Ga", 0.5875, 0.495, 0.5174], ["Ca", 0.1131, 0.9987, 0.6302], ["O", 0.6645, 0.0522, 0.5686], ["O", 0.1436, 0.1592, 0.5088], ["O", 0.4866, 0.7901, 0.4873], ["Ca", 0.4318, 0.8119, 0.235], ["Ca", 0.2902, 0.971, 0.2618], ["O", 0.3476, 0.0014, 0.8533], ["O", 0.7119, 0.3601, 0.3899], ["Ga", 0.4711, 0.6953, 0.6579], ["O", 0.2862, 0.5159, 0.475], ["Ga", 0.9037, 0.4246, 0.663], ["O", 0.8721, 0.4881, 0.223], ["O", 0.2414, 0.8758, 0.6508], ["O", 0.7605, 0.2245, 0.2993], ["Ca", 0.9621, 0.2797, 0.3333], ["Ca", 0.9051, 0.4067, 0.7919], ["Ca", 0.0388, 0.712, 0.7089], ["O", 0.0118, 0.2476, 0.7736], ["O", 0.3618, 0.2807, 0.8005], ["O", 0.4822, 0.8299, 0.8095], ["Ca", 0.4695, 0.4686, 0.75], ["O", 0.5948, 0.3784, 0.2237], ["O", 0.7223, 0.1934, 0.8315], ["O", 0.4655, 0.6693, 0.3824], ["Ga", 0.6703, 0.764, 0.2338], ["O", 0.944, 0.5167, 0.4604], ["O", 0.6077, 0.979, 0.3973], ["O", 0.6194, 0.5817, 0.8154], ["O", 0.9969, 0.0923, 0.3302], ["O", 0.4258, 0.5128, 0.67], ["Ga", 0.3885, 0.8655, 0.8611], ["O", 0.4875, 0.8134, 0.9027], ["O", 0.3367, 0.2091, 0.5992], ["Ca", 0.8923, 0.6634, 0.4079], ["O", 0.4441, 0.3259, 0.4953], ["O", 0.9181, 0.2657, 0.6556], ["O", 0.0031, 0.4909, 0.7205], ["Ga", 0.203, 0.7247, 0.6092], ["O", 0.5045, 0.6717, 0.2701], ["Ca", 0.0661, 0.1358, 0.2455], ["Ca", 0.9422, 0.7218, 0.2387], ["O", 0.2863, 0.7874, 0.401], ["Ga", 0.8021, 0.1518, 0.522], ["O", 0.4152, 0.8857, 0.3112], ["Ga", 0.3123, 0.1833, 0.5301], ["O", 0.7091, 0.6289, 0.7153], ["Ga", 0.7885, 0.814, 0.6958], ["Ca", 0.234, 0.156, 0.3396], ["O", 0.3113, 0.5504, 0.7676], ["Ga", 0.4631, 0.3351, 0.2706], ["O", 0.1306, 0.4884, 0.3084], ["Ca", 0.7212, 0.1395, 0.2251], ["Ga", 0.9996, 0.0873, 0.7441], ["O", 0.7198, 0.376, 0.6561], ["O", 0.2093, 0.7014, 0.8506], ["O", 0.1985, 0.3708, 0.6183], ["O", 0.8097, 0.8107, 0.2802], ["O", 0.7084, 0.2161, 0.4849], ["O", 0.6643, 0.7952, 0.6429], ["O", 0.6855, 0.376, 0.7636], ["O", 0.3585, 0.7021, 0.6092], ["O", 0.1605, 0.7136, 0.5426], ["O", 0.3983, 0.0954, 0.4137], ["Ca", 0.317, 0.5239, 0.5561], ["O", 0.6943, 0.4509, 0.5584], ["Ca", 0.5614, 0.1927, 0.5844], ["Ca", 0.1506, 0.6985, 0.3233], ["O", 0.0816, 0.9521, 0.2606], ["O", 0.9609, 0.3121, 0.5463], ["Ca", 0.5041, 0.008, 0.4671], ["O", 0.9698, 0.8649, 0.6869], ["O", 0.4893, 0.0931, 0.7488], ["O", 0.6649, 0.9134, 0.2079], ["O", 0.931, 0.2555, 0.417], ["O", 0.0175, 0.5842, 0.6252], ["Ga", 0.9807, 0.0179, 0.5345], ["O", 0.078, 0.0224, 0.7904], ["Ca", 0.4974, 0.3498, 0.4083], ["Ga", 0.4673, 0.6393, 0.4501], ["O", 0.1838, 0.7338, 0.2391], ["O", 0.4818, 0.0435, 0.2081], ["Ca", 0.1817, 0.6444, 0.463], ["Ca", 0.3352, 0.4884, 0.3209], ["Ca", 0.1396, 0.3953, 0.7106], ["Ga", 0.5915, 0.2573, 0.7052], ["O", 0.1068, 0.831, 0.4556], ["Ca", 0.6297, 0.8281, 0.5476], ["Ca", 0.6521, 0.6824, 0.3376], ["Ga", 0.8245, 0.3385, 0.434], ["Ca", 0.8224, 0.008, 0.4077], ["Ca", 0.915, 0.5039, 0.5428], ["Ga", 0.3395, 0.7267, 0.7638], ["Ga", 0.4549, 0.8284, 0.369], ["Ga", 0.9636, 0.9021, 0.3241], ["Ca", 0.2824, 0.112, 0.7467], ["H", 0.9782, 0.2497, 0.1791], ["H", 0.7727, 0.4426, 0.2132], ["H", 0.6601, 0.5465, 0.2065], ["H", 0.4959, 0.1385, 0.2082], ["H", 0.4733, 0.8185, 0.9375], ["H", 0.2298, 0.4572, 0.9119], ["H", 0.2043, 0.6156, 0.863], ["H", 0.746, 0.1659, 0.8622]]}, "definitions": "The barrier for holes is the channel's valence edge less the insulator's, and that for electrons is the insulator's conduction edge less the channel's. By our own rule, the glass's valence edge passes over one filled level for every 20 anions, which in oxides usually puts it 0.2 to 0.7 eV under the highest, and with nitrogen can put it further. Its conduction edge passes over up to as many empty levels that are spread over fewer than ten atoms.", "run_times": ["r²SCAN and HSE06 on the channel in our DFT code, 2 runs (3 to 12 atoms): 8 to 30 s each on 16 vCPUs (AMD EPYC, Intel Xeon).", "melt, quench and vibrations of the glass with PET-MAD, 6 runs (121 atoms): 2,902 to 3,726 s each on 4 vCPUs (AMD EPYC).", "r²SCAN relaxation of the glass in our DFT code, 6 runs (121 atoms): 150 to 550 s each on 16 vCPUs (AMD EPYC, Intel Xeon).", "levels of the glass in our DFT code, once with HSE06 and twice with dielectric-dependent PBE0, 6 runs (121 atoms): 398 to 678 s each on 16 vCPUs (AMD EPYC, Intel Xeon).", "melt and quench of the film with PET-MAD, 16 runs (144 atoms): 1,840 to 4,546 s each on 4 vCPUs (AMD EPYC).", "relaxation of the sheet on the film with PET-MAD and D3, 16 runs (180 atoms): 439 to 1,030 s each on 4 vCPUs (AMD EPYC).", "r²SCAN+rVV10 relaxation of the stack in our DFT code, 16 runs (180 atoms): 79 to 200 s each on 16 vCPUs (AMD EPYC, Intel Xeon)."]}